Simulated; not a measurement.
{"formula": "Sr5Pd3", "space_group": "I4/mcm", "property": "optical response and colour of a metal", "method": {"name": "r²SCAN", "program": "dft", "known_error": "In our tests on 21 metals, its reflectance near 633 nm missed the measured one by 4 percentage points in the median, but by 19 to 28 in copper, TiN and AuAl₂, and in an earlier test by 38 in VN."}, "notes": ["The spectrum is that of independent particles, without local fields or spin–orbit coupling. The free electrons' damping isn't calculated, but taken as 0.1 eV. The transitions between bands are smeared by 0.1 eV, and their lifetimes, which would smooth peaks and dips, are left out.", "A reflectance is a flat surface's at normal incidence, and the colour is that of its mirror reflection in daylight. They and ε are means over polarisations. The film is free-standing and has that mean ε, and the sunlight is AM1.5G. The sphere is far smaller than the wavelength, and a value for a range is a mean over photon energy.", "The lowest plasmon is taken as the first energy at which ε₁ rises through zero with an ε₂ under 2, or under 5 if that zero is sharp. The strongest peak of energy loss can lie far higher."], "structure": {"cell": {"a": 8.106, "c": 15.245}, "sites": [["Sr", "4c", 0, 0, 0], ["Sr", "16l", 0.1723, 0.6723, 0.1412], ["Pd", "4a", 0, 0, 0.25], ["Pd", "8h", 0.3798, 0.8798, 0]], "relaxed_in": "r²SCAN", "starting_structure": "a calculated one from the Alexandria database"}, "values": {"unscreened_plasma_energy_of_free_electrons_eV": 2.14, "least_unscreened_plasma_energy_over_polarisations_eV": 1.87, "polarisation_of_plasmon_and_onset": "along c", "lowest_plasmon_eV": 6.54, "interband_onset_eV": null, "reflectance_percent": {"450 nm": 48, "550 nm": 48, "633 nm": 53, "650 nm": 54}, "permittivity_at_633_nm": {"ε1": -3.9, "ε2": 11}, "interband_ε2": {"0.5 eV": 55, "0.75 eV": 33, "1 eV": 24, "1.25 eV": 18, "1.5 eV": 17, "2 eV": 11, "3 eV": 5.7, "5 eV": 2.7}, "plasmonic_quality_−ε1/ε2_at_633_nm": 0.35, "colour_CIELAB": {"L*": 75, "a*": 3, "b*": 2, "C*": 4}, "sunlight_absorbed_by_an_opaque_piece_percent": 46, "daylight_through_a_10_nm_film_percent": 41, "width_of_hyperbolic_range_eV": 0.0, "absorption_of_a_small_sphere_in_water_um2_per_um3": {"400 to 700 nm": 31, "700 to 1350 nm": 8.0}, "mean_interband_ε2_from_800_to_2500_nm": 26}, "ground_state": {"method": "r²SCAN", "program": "dft", "energy_above_hull_meV_per_atom": 24, "magnetic_order": "none"}, "notes_on_the_results": {"notes": ["The free electrons' plasma energy is 2.14 eV (1.9 across c and 2.6 along c). The plasmon is given for light polarised along c, where the crystal conducts best. That polarisation's ε₁ first rises through zero at 3.27 eV, but with an ε₂ of 5.1 that is too damped to count as a plasmon. The lowest zero that is sharp, or has little loss, is the plasmon at 6.54 eV. By axis, the lowest plasmons are: 6.34 eV (a zero at 1.43 eV is too damped) across c and 6.54 eV (a zero at 3.27 eV is too damped) along c.", "For light polarised along c, the ε₂ of the transitions between bands is already over 1 at 0.3 eV, the lowest energy that is looked at, so no onset is given. A clear window, in which it stays under 1 just above the plasmon, is looked for only where the plasmon lies under 5 eV.", "At 633 nm, depending on the polarisation, it reflects 54% across c and 51% along c, a contrast of 3 points.", "The absorption of a small sphere of it in water has no strong, clear peak between 0.5 and 5 eV, but rises to 132 μm² per μm³ by 5 eV. The sphere's plasmon needs ε₁ near −3.5 and a small ε₂.", "From 3.27 eV to 3.52 eV, ε₁ is negative for one polarisation and positive for another, and that is the widest of several such stretches. But to count as hyperbolic it has to be larger in size than ε₂ in both, and no such range is 0.05 eV wide. Within that stretch it comes nearest at 3.35 eV, where ε is −0.60 + 6.0i across c and 0.54 + 5.5i along c.", "The remaining notes are on the crystal's structure and ground state.", "The crystal's relaxation began in space group P4/ncc with 32 atoms in the primitive cell, and ended within 0.03 Å of the higher symmetry of space group I4/mcm."]}, "run_times": {"this_property": ["r²SCAN single point with independent-particle optics (16 atoms, 147 k-points, 320 bands, k·p interpolation between the k-points): 5.8 min on 4 vCPUs (Intel Xeon)."]}}